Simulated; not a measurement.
{"material": "amorphous SiO₂/largely crystalline HfO₂ with an oxide layer of Pr", "family": "dipole layers between amorphous silica and largely crystalline hafnia", "design": {"dopant": "Pr", "codopant": null, "share": 50}, "added_cations_1e14_per_cm2": {"Pr": 7.26}, "method": "Learned potentials made this structure. NEP89 quenched the two films, and PET-MAD relaxed them, and then, with every mass set to 25 u, melted the middle of the stack at 5000 K, held it at 3200 K for 4.5 ps, cooled it to 1400 K in 9 ps and then to 100 K, and relaxed it. r²SCAN in our DFT code at 500 eV (PAW, Γ point, dipole correction) then relaxed it for up to 12 steps, towards 0.12 eV/Å. Atoms tagged 0 stayed where the potentials put them, and those tagged 2 moved as one body. The undoped stacks' and crystalline oxides' values were calculated beforehand in our DFT code, with the same PAW files. A threshold shift is the vacuum step of a blank, which is the same stack with a layer of HfO₂, less this stack's. The learned potential is poor for open 4f shells, so it melted La in place of Pr, and only the DFT relaxation tells the two apart. There Pr is trivalent, with its 4f electrons held in the core, so their levels are left out of the gap.", "check_against_measurements": "This method missed its check: for six elements, differences between mean shifts were 0.32 V off, where 0.25 was allowed and predicting no change gives 0.44. That supports a large change's direction, and not its size. The other quantities are unchecked. No measured shift was compared for Pr.", "limits": "There is no silicon channel, gate metal or fixed charge, and the layer was put at the interface by hand. The potentials have no explicit long-range electrostatics. PET-MAD's energies favour large dipoles more than r²SCAN's do, so it probably exaggerates differences between layers. The slab's free faces can set its gap. The melt's height is fixed by an assumed volume for each oxide, which the added thickness mostly repeats.", "note": "This is one small glass. Its step scatters from glass to glass by 0.6 to 1.2 V, depending on the layer, so only the mean of many is a prediction. A state's shares are as our DFT code divides it among the atoms, and another division would give other shares.", "caution": "Some of these results are doubtful; see the notes after them.", "zero_of_the_shifts": "The blank only adds HfO₂ to HfO₂, which should shift nothing, yet its vacuum step lies 0.26 ± 0.05 V from that of the stack with no layer, for an unknown cause. So the zero of these shifts is unsure by about that much, and those from the blank were mostly more negative than the measured ones.", "threshold_shift_of_all_cells_V": {"mean": -0.682, "standard_error": 0.071, "cells": 128, "mean_from_the_stack_with_no_layer": -0.417}, "r2SCAN": {"vacuum_step_hafnia_less_silica_eV": -1.968, "slab_gap_eV": 3.76, "highest_filled_state_shares": {"O": 0.96, "Si": 0.03, "Hf": 0.0, "Pr": 0.01}, "lowest_empty_state_shares": {"O": 0.4, "Si": 0.0, "Hf": 0.6, "Pr": 0.01}, "threshold_shift_V": 0.54, "largest_force_left_eV_per_angstrom": 0.101, "dopants": {"Pr": {"effective_coordination_number": 5.71, "oxygen_bond_angstrom": 2.432, "share_of_its_oxygens_on_Si": 0.67, "share_of_its_oxygens_on_Hf": 0.52}}, "Si_O_Si_bridges": 37, "oxygens_on_one_Si": 22, "O_O_bonds": 0}, "structure_from_the_learned_potentials": {"cell_angstrom": [10.5, 10.5, 29.0], "elements": "O Si Si Si O O O Si O O O Si Si O Si O Si Si Si O Si O O Si O O O Si Si O O O O O Si O O Si O O Si O O O O Si O O Si O O O O Si O Si O O O Si Si O O Si O O O O O O O O O O O O O O O Hf O O O Hf O O O Hf O O Hf O Hf O O O O Hf O O O Hf O O Hf O O Hf Hf Hf O O O Hf O Hf O O O O O Hf Hf Hf Hf O O O Hf Hf O O Hf O O O Hf Hf Hf O Hf O O O O O O Pr O O Pr Pr O O Pr Pr O O Pr Pr O O O Pr", "tags": "00111100000110111001000110100110001110100111110011010100111110001101111012212111111212121221211121122221122121122121221212122111122212221121222111111111111111111111", "positions_angstrom": [[3.377, 3.662, 5.699], [4.443, 4.417, 6.682], [7.272, 6.728, 8.803], [3.729, 1.896, 16.303], [4.852, 7.179, 14.837], [4.938, 3.927, 10.823], [4.053, 10.207, 8.147], [3.452, 9.07, 7.144], [10.32, 10.194, 5.512], [0.429, 7.787, 6.795], [9.6, 4.135, 7.01], [2.481, 6.742, 12.873], [4.939, 0.131, 9.419], [0.727, 4.237, 5.055], [7.86, 2.947, 13.116], [3.788, 3.223, 15.351], [0.113, 7.358, 11.159], [1.226, 7.245, 8.144], [0.24, 4.218, 8.129], [4.903, 9.67, 13.39], [5.361, 7.169, 6.627], [0.87, 9.965, 7.967], [9.397, 2.346, 5.021], [9.897, 10.325, 15.43], [0.747, 1.244, 9.871], [4.699, 8.564, 6.24], [6.335, 2.361, 13.479], [9.644, 3.925, 5.423], [10.428, 0.563, 8.642], [0.082, 8.769, 11.872], [9.098, 10.468, 9.329], [4.219, 6.012, 6.56], [7.773, 5.666, 7.654], [6.551, 6.678, 5.635], [1.11, 2.76, 10.468], [4.879, 1.741, 9.459], [0.029, 3.695, 9.643], [0.819, 9.331, 6.467], [7.55, 6.831, 15.13], [2.749, 7.837, 7.982], [1.814, 3.294, 5.901], [6.459, 10.145, 9.194], [0.632, 9.352, 15.958], [2.14, 7.236, 14.416], [7.073, 5.9, 10.171], [3.772, 9.46, 12.224], [6.019, 4.172, 6.29], [0.948, 5.666, 8.24], [7.848, 9.531, 9.792], [7.716, 9.525, 11.384], [9.992, 1.498, 7.389], [9.223, 6.509, 11.469], [1.41, 1.772, 5.491], [4.197, 3.208, 9.603], [2.364, 9.515, 6.016], [7.235, 5.285, 6.145], [2.521, 10.234, 12.915], [2.663, 3.045, 10.128], [0.582, 7.64, 9.605], [7.743, 5.844, 11.653], [6.245, 6.447, 14.259], [4.112, 3.984, 8.207], [5.928, 7.349, 8.155], [10.37, 1.303, 5.807], [8.154, 8.058, 9.13], [1.013, 2.656, 12.044], [1.483, 3.366, 7.499], [6.756, 6.664, 12.691], [4.301, 10.049, 10.806], [7.856, 4.299, 12.187], [1.233, 6.401, 11.914], [8.346, 4.826, 5.028], [10.108, 1.868, 18.098], [3.374, 5.397, 22.161], [10.372, 0.146, 22.158], [8.518, 9.324, 20.126], [6.872, 7.924, 21.971], [1.647, 1.917, 20.163], [5.105, 1.485, 20.188], [1.644, 5.818, 18.35], [5.222, 4.044, 20.122], [3.422, 6.97, 18.229], [10.284, 6.961, 18.111], [10.374, 3.923, 23.547], [3.049, 4.552, 19.034], [8.622, 2.63, 23.918], [8.594, 4.061, 20.058], [1.623, 1.26, 22.441], [10.156, 9.604, 18.378], [5.122, 7.882, 23.926], [3.374, 3.922, 23.544], [8.614, 1.514, 20.256], [5.125, 1.259, 22.441], [9.084, 5.003, 16.662], [1.556, 6.765, 20.235], [5.105, 9.363, 19.986], [3.372, 2.671, 21.957], [6.854, 8.214, 19.855], [0.249, 4.405, 18.748], [1.627, 5.07, 23.978], [3.373, 0.144, 22.155], [8.623, 6.515, 22.458], [1.622, 2.629, 23.911], [6.885, 4.287, 18.251], [3.609, 5.527, 15.326], [8.623, 10.326, 23.975], [10.374, 5.399, 22.165], [5.132, 5.555, 18.718], [10.372, 9.179, 23.553], [10.322, 8.216, 19.846], [1.806, 5.279, 16.348], [5.123, 2.628, 23.913], [10.366, 2.675, 21.96], [8.524, 0.252, 18.496], [5.124, 5.068, 23.976], [8.62, 5.511, 18.597], [10.364, 7.926, 21.972], [8.62, 7.883, 23.933], [1.682, 9.291, 19.936], [6.872, 2.672, 21.958], [3.201, 5.298, 13.26], [8.622, 1.262, 22.443], [6.903, 2.914, 19.828], [5.125, 6.511, 22.454], [6.874, 3.922, 23.546], [6.852, 9.57, 18.19], [3.617, 9.653, 17.883], [2.446, 1.015, 15.936], [3.398, 8.253, 19.803], [3.373, 9.178, 23.55], [6.875, 5.398, 22.163], [1.624, 10.325, 23.972], [10.251, 2.841, 19.862], [5.122, 10.324, 23.972], [1.62, 7.883, 23.925], [8.625, 5.07, 23.979], [5.248, 0.268, 18.413], [3.519, 2.866, 19.887], [6.873, 9.177, 23.552], [8.724, 6.782, 20.292], [1.623, 6.512, 22.455], [6.874, 0.144, 22.158], [3.371, 7.922, 21.969], [6.894, 6.754, 18.454], [8.556, 1.631, 12.498], [3.666, 2.044, 17.983], [9.121, 9.339, 14.372], [1.538, 0.271, 18.111], [5.113, 1.035, 16.217], [5.669, 4.892, 14.333], [4.23, 3.239, 12.76], [6.518, 3.422, 16.031], [8.471, 3.33, 14.602], [4.848, 5.077, 16.817], [3.182, 9.304, 15.192], [10.377, 3.194, 16.024], [8.737, 0.345, 16.442], [3.422, 7.855, 12.132], [0.189, 0.423, 12.397], [7.148, 10.304, 13.348], [6.88, 1.672, 18.229], [0.0, 1.157, 14.724], [5.068, 6.842, 20.341], [9.723, 7.193, 15.584]]}, "structure_after_r2SCAN": {"cell_angstrom": [10.5, 10.5, 29.0], "elements": "O Si Si Si O O O Si O O O Si Si O Si O Si Si Si O Si O O Si O O O Si Si O O O O O Si O O Si O O Si O O O O Si O O Si O O O O Si O Si O O O Si Si O O Si O O O O O O O O O O O O O O O Hf O O O Hf O O O Hf O O Hf O Hf O O O O Hf O O O Hf O O Hf O O Hf Hf Hf O O O Hf O Hf O O O O O Hf Hf Hf Hf O O O Hf Hf O O Hf O O O Hf Hf Hf O Hf O O O O O O Pr O O Pr Pr O O Pr Pr O O Pr Pr O O O Pr", "tags": "00111100000110111001000110100110001110100111110011010100111110001101111012212111111212121221211121122221122121122121221212122111122212221121222111111111111111111111", "positions_angstrom": [[3.377, 3.662, 5.699], [4.443, 4.417, 6.682], [7.295, 6.756, 8.769], [3.868, 2.125, 16.108], [4.934, 7.338, 14.786], [5.089, 3.979, 10.694], [4.053, 10.207, 8.147], [3.452, 9.07, 7.144], [10.32, 10.194, 5.512], [0.429, 7.787, 6.795], [9.6, 4.135, 7.01], [2.538, 6.884, 12.804], [4.999, 0.158, 9.359], [0.727, 4.237, 5.055], [8.009, 3.042, 13.065], [3.825, 3.437, 15.158], [0.162, 7.429, 11.136], [1.226, 7.245, 8.144], [0.24, 4.218, 8.129], [4.999, 9.784, 13.369], [5.361, 7.169, 6.627], [0.87, 9.965, 7.967], [9.397, 2.346, 5.021], [10.064, 10.628, 15.324], [0.774, 1.256, 9.866], [4.699, 8.564, 6.24], [6.485, 2.476, 13.471], [9.644, 3.925, 5.423], [10.428, 0.563, 8.642], [0.169, 8.825, 11.861], [9.114, 10.486, 9.347], [4.219, 6.012, 6.56], [7.773, 5.666, 7.654], [6.551, 6.678, 5.635], [1.18, 2.778, 10.444], [4.969, 1.761, 9.375], [0.073, 3.702, 9.647], [0.819, 9.331, 6.467], [7.66, 7.255, 14.893], [2.749, 7.837, 7.982], [1.814, 3.294, 5.901], [6.499, 10.154, 9.092], [0.771, 9.623, 15.861], [2.132, 7.408, 14.324], [7.146, 5.922, 10.129], [3.878, 9.566, 12.195], [6.019, 4.172, 6.29], [0.948, 5.666, 8.24], [7.855, 9.543, 9.754], [7.672, 9.533, 11.338], [9.992, 1.498, 7.389], [9.28, 6.59, 11.481], [1.41, 1.772, 5.491], [4.271, 3.203, 9.575], [2.364, 9.515, 6.016], [7.235, 5.285, 6.145], [2.611, 10.313, 12.886], [2.758, 3.015, 10.156], [0.572, 7.676, 9.577], [7.804, 5.919, 11.6], [6.351, 6.672, 14.155], [4.112, 3.984, 8.207], [5.928, 7.349, 8.155], [10.37, 1.303, 5.807], [8.181, 8.083, 9.08], [1.064, 2.734, 12.018], [1.483, 3.366, 7.499], [6.758, 6.746, 12.556], [4.398, 10.137, 10.781], [7.949, 4.378, 12.131], [1.308, 6.471, 11.856], [8.346, 4.826, 5.028], [10.276, 2.249, 17.824], [3.536, 5.788, 21.918], [10.535, 0.537, 21.915], [8.657, 9.678, 19.91], [7.035, 8.315, 21.728], [1.798, 2.252, 19.927], [5.271, 1.85, 19.97], [1.794, 6.163, 18.138], [5.392, 4.393, 19.861], [3.576, 7.28, 17.902], [10.483, 7.35, 17.875], [10.536, 4.314, 23.304], [3.14, 4.921, 18.927], [8.784, 3.02, 23.675], [8.765, 4.421, 19.849], [1.786, 1.651, 22.197], [10.327, 10.011, 18.226], [5.285, 8.273, 23.683], [3.536, 4.313, 23.3], [8.787, 1.88, 20.026], [5.287, 1.65, 22.198], [9.294, 5.423, 16.416], [1.734, 7.147, 19.997], [5.266, 9.716, 19.81], [3.534, 3.062, 21.714], [7.013, 8.556, 19.617], [0.367, 4.798, 18.569], [1.79, 5.46, 23.734], [3.536, 0.535, 21.912], [8.786, 6.906, 22.215], [1.785, 3.02, 23.668], [7.113, 4.635, 18.021], [3.733, 5.672, 15.245], [8.786, 10.717, 23.731], [10.536, 5.79, 21.922], [5.342, 5.887, 18.48], [10.535, 9.57, 23.31], [10.499, 8.585, 19.611], [1.912, 5.42, 16.199], [5.286, 3.019, 23.67], [10.528, 3.066, 21.716], [8.665, 0.581, 18.297], [5.286, 5.459, 23.733], [8.821, 5.859, 18.355], [10.527, 8.317, 21.729], [8.783, 8.274, 23.69], [1.87, 9.65, 19.71], [7.034, 3.063, 21.715], [3.311, 5.476, 13.2], [8.785, 1.653, 22.2], [7.085, 3.284, 19.598], [5.288, 6.902, 22.211], [7.037, 4.312, 23.303], [6.985, 9.908, 17.993], [3.788, 9.942, 17.723], [2.679, 1.135, 15.746], [3.566, 8.598, 19.516], [3.536, 9.568, 23.307], [7.038, 5.788, 21.92], [1.787, 10.716, 23.728], [10.411, 3.193, 19.614], [5.285, 10.715, 23.729], [1.783, 8.274, 23.682], [8.788, 5.461, 23.735], [5.402, 0.6, 18.246], [3.666, 3.223, 19.652], [7.036, 9.568, 23.309], [8.888, 7.152, 20.046], [1.786, 6.903, 22.212], [7.037, 0.535, 21.915], [3.534, 8.313, 21.726], [7.05, 7.096, 18.213], [8.68, 1.707, 12.465], [3.735, 2.344, 17.774], [9.375, 9.693, 14.163], [1.713, 0.64, 17.912], [5.323, 1.394, 16.091], [5.824, 5.092, 14.287], [4.466, 3.489, 12.707], [6.678, 3.55, 15.907], [8.625, 3.489, 14.527], [4.928, 5.122, 16.726], [3.302, 9.404, 15.116], [10.606, 3.572, 15.814], [8.815, 0.526, 16.267], [3.513, 7.966, 12.08], [0.33, 0.517, 12.399], [7.261, 10.424, 13.294], [7.041, 2.014, 18.021], [0.205, 1.462, 14.695], [5.209, 7.198, 20.089], [9.944, 7.526, 15.315]]}, "notes_on_the_results": {"known_limit": "Where our DFT code holds a lanthanide's 4f shell in the core, it uses pslibrary's PAW files with an added f projector. That projector was set by agreement with VASP, so a repeat in VASP isn't wholly independent. "}, "run_times": ["melt and quench of 2 cells with the learned potential PET-MAD, 64 runs (164 atoms): 1,977 to 4,476 s each on 4 vCPUs (AMD EPYC, Intel Xeon).", "r²SCAN relaxation in our DFT code, 128 runs (164 atoms): 141 to 1,120 s each on 16 vCPUs (AMD EPYC, Intel Xeon).", "HSE06 single point in our DFT code, 4 runs (164 atoms): 504 to 854 s each on 16 vCPUs (AMD EPYC, Intel Xeon)."]}